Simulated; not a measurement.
{"formula": "ScTiSbO6", "space_group": "P-31c", "property": "band gap", "method": {"name": "HSE06, without phonons or spin–orbit coupling, but for the values that name the coupling", "program": "dft"}, "notes": ["The change that spin–orbit coupling makes to the gap is from HSE06 made self-consistent with it."], "structure": {"cell": {"a": 5.103, "c": 9.12}, "sites": [["Sc", "2b", 0, 0, 0], ["Ti", "2c", "1/3", "2/3", 0.25], ["Sb", "2d", "2/3", "1/3", 0.25], ["O", "12i", 0.0025, 0.3497, 0.1334]], "relaxed_in": "r²SCAN", "starting_structure": "a calculated one from the Alexandria database"}, "values": {"band_gap_eV": 4.44, "gap_type": "indirect", "valence_top_at": "Γ", "conduction_bottom_at": "M", "least_direct_gap_eV": 4.58, "least_direct_gap_at": "Γ", "band_gap_with_spin_orbit_eV": 4.44, "least_direct_gap_with_spin_orbit_eV": 4.58}, "ground_state": {"method": "r²SCAN", "program": "dft", "energy_above_hull_meV_per_atom": 58, "band_gap_eV": 3.19, "band_gap_with_spin_orbit_eV": 3.19, "magnetic_order": "none"}, "notes_on_the_results": {"on_the_method": {"known_error": "In our tests on 35 oxides of early transition metals to which it gave over 4 eV, HSE06's gap was always wider than the measured one, mostly an edge of absorption, by 1.0 eV on average."}}, "run_times": {"this_property": ["HSE06 single point with band energies (18 atoms, 32 k-points, bands at 1 k-point): 12 s on 16 vCPUs (AMD EPYC).", "HSE06+SOC single point with band energies (18 atoms, 32 k-points, bands at 1 k-point): 96 s on 16 vCPUs (AMD EPYC).", "Together these used 29 vCPU-minutes."]}}